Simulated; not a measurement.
{"reaction": "MoCl(NH2)4 → Mo(NH2)4 + Cl", "what": "Loss of Cl from tetraamidochloromolybdenum as a radical, in the gas", "ligands": {"NH2": "amido"}, "about": "Each species is calculated as one uncharged molecule in vacuum, in its lowest form found, whatever its form in a real solid, liquid or vapour. Molecules are chosen to fill series, and some have never been made.", "series": ["Loss of Cl from MoClZ4 as a radical, in the gas", "Loss of Cl from MoClₙ(NH2)₅₋ₙ as a radical, in the gas"], "method": {"program": "The DFT code, in Gaussian basis sets, with all electrons and scalar relativity (X2C).", "structures": "Shapes, conformers and spins were searched with the learned potential OrbMol-v2. The lowest few of each spin were then relaxed in PBE0-D3(BJ), which also gave the harmonic vibrations. That used x2c-TZVPPall on C and H, and the energies' basis on other atoms.", "energies": "Single points on those structures, each with a search for lower electronic states, in x2c-TZVPPall (quadruple zeta from K on) with added diffuse functions, and with no counterpoise correction. Open shells are unrestricted, and so is a singlet where that lowers it. Each species has the spin that is lowest in ωB97M-V, which is the main method. ωB97M(2) is a double hybrid. Its second-order term can fail badly for a partly filled d shell, above all in the first row.", "CCSD(T)": "On restricted Hartree–Fock orbitals, in x2c-TZVPPall, plus MP2's change on going to x2c-QZVPPall with added diffuse functions. Hf to Hg instead have cc-pwCVTZ-PP and cc-pwCVQZ-PP, with core potentials. The valence is correlated, with any shells just under it, and the rest is frozen. It isn't extrapolated to a complete basis.", "thermal_terms": "An ideal gas at 1 bar, of rigid rotors with PBE0-D3(BJ)'s unscaled harmonic vibrations. The entropy of modes under about 100 cm⁻¹ is damped by Grimme's formula. Only one conformer counts, so entropies and free energies of floppy molecules are rough. All the methods share these terms, and the spin–orbit shift.", "charges_and_bond_orders": "Intrinsic charges and spin populations come from the DFT code's own form of intrinsic atomic orbitals, and bond orders are Wiberg–Mayer indices in similar orbitals.", "spin_orbit_coupling": "Its shift is that of self-consistent two-component PBE0, in a triple-zeta basis with spin–orbit core potentials on heavy atoms. A light degenerate radical has its first-order lowering instead, and a free F, Cl or Br atom has its hydride's shift plus that lowering (an atom's from the DFT code's built-in PBE atom)."}, "check_against_measurements": "On 30 measured transition metals' bond enthalpies (nearly all to F, Cl or methyl, and none of them to Zr or Hf), ωB97M-V is off by a mean of 18 kJ/mol (4.8%), and passes the marks that were set beforehand. Its changes between like molecules are 23% off, and 47 of the 49 clear ones have the right sign. The other methods' mean errors are PBE0-D3(BJ) 3.7%, r²SCAN-D4 6.2%, ωB97M(2) 5.3%, CCSD(T) 3.8% on 25. CCSD(T)'s leaves out 1 case with a free Cu atom or opposed spins, withheld by a rule made after this check showed that such values can be far off.", "check_of_the_search": "Of 139 random reactions that were searched again, with 2.5 times the effort and other random starts, 0 of 263 species and 2 of 32 saddles came out over 4 kJ/mol lower. The largest fall in a barrier was 41 kJ/mol (13%). The reaction enthalpies moved by a mean of 0.1 kJ/mol (0.04%). That leaves out 1 whose repeat hadn't ended.", "products_less_reactants": {"enthalpy_at_298_K_kJ_per_mol": {"ωB97M-V": 319.9, "PBE0-D3(BJ)": 338.3, "r²SCAN-D4": 370.1, "ωB97M(2)": 326.7, "CCSD(T)": 329.8}, "agreement": "The 5 values agree on its sign. They span 50 kJ/mol, or 16% of ωB97M-V's.", "its_parts_kJ_per_mol": {"ωB97M-V electronic energy": 326.2, "spin–orbit shift": -3.8, "PBE0-D3(BJ) zero-point energy": -4.0, "heating to 298 K": 1.6}, "PBE0-D3(BJ)_entropy_at_298_K_J_per_mol_K": 115, "ωB97M-V_Gibbs_energy_at_1_bar_kJ_per_mol": {"298 K": 286, "500 K": 263, "700 K": 240}, "D3(BJ)_dispersion's_part_of_PBE0's_value_kJ_per_mol": 10.2}, "the_broken_bond_in_PBE0-D3(BJ)": {"ligand": "Cl", "distances_Å": {"Mo–Cl": 2.374}, "bond_order": 0.65, "relaxed_force_constant_N_per_m": 140, "ligand's_intrinsic_charge_e": -0.5, "ligand's_Bader_charge_e": -0.63, "electronic_energy_to_part_the_unrelaxed_fragments_kJ_per_mol": 425, "their_relaxation_afterwards_kJ_per_mol": {"the rest": -80, "the ligand": 0}}, "ceilings_on_the_rate": {"method": "A rough ceiling, as no path was searched: the equilibrium constant, times the rate at which the two products would rejoin if every collision of hard spheres 5 Å across did so, and at most kT/h. A barrier to rejoining, a change of spin or the need to line up makes the real rate lower, perhaps by powers of ten. It's the forward rate alone, in the high-pressure limit, so a small molecule at a reactor's pressure can be far slower, and a surface far faster. The rates aren't checked against measurements, and an error of 10 kJ/mol changes one 8-fold at 300 °C. The methods share their entropies, whose error can be tenfold too, and isn't in the spread.", "200 °C": {"log10_of_the_rate_per_s": {"ωB97M-V": -19.5, "PBE0-D3(BJ)": -21.5, "r²SCAN-D4": -25.0, "ωB97M(2)": -20.2, "CCSD(T)": -20.6}, "spread_across_methods_in_powers_of_ten": 5.6, "in_ωB97M-V": {"set_by": "the products' parting", "ΔH_kJ_per_mol": 319, "log10_of_the_prefactor_of_exp(−ΔH/RT)_per_s": 15.7}}, "300 °C": {"log10_of_the_rate_per_s": {"ωB97M-V": -13.4, "PBE0-D3(BJ)": -15.1, "r²SCAN-D4": -18.0, "ωB97M(2)": -14.0, "CCSD(T)": -14.3}, "spread_across_methods_in_powers_of_ten": 4.6, "in_ωB97M-V": {"set_by": "the products' parting", "ΔH_kJ_per_mol": 319, "log10_of_the_prefactor_of_exp(−ΔH/RT)_per_s": 15.7}}, "400 °C": {"log10_of_the_rate_per_s": {"ωB97M-V": -9.1, "PBE0-D3(BJ)": -10.5, "r²SCAN-D4": -13.0, "ωB97M(2)": -9.6, "CCSD(T)": -9.9}, "spread_across_methods_in_powers_of_ten": 3.9, "in_ωB97M-V": {"set_by": "the products' parting", "ΔH_kJ_per_mol": 318, "log10_of_the_prefactor_of_exp(−ΔH/RT)_per_s": 15.6}}}, "species": [{"species": "MoCl(NH2)4", "name": "tetraamidochloromolybdenum", "formula": "H8ClMoN4", "spin": "doublet", "⟨S²⟩_in_ωB97M-V": 0.757, "starts_relaxed": {"by the learned potential": 32, "by DFT, until clearly higher": 2}, "in_PBE0-D3(BJ)": {"bonds_to_the_centre": [{"ligand": "Cl", "count": 1, "distances_Å": {"Mo–Cl": 2.374}, "bond_order": 0.65, "relaxed_force_constant_N_per_m": 140, "ligand's_intrinsic_charge_e": -0.5}, {"ligand": "NH2", "count": 3, "distances_Å": {"Mo–N": 1.946}, "bond_order": 1.0, "relaxed_force_constant_N_per_m": 299, "ligand's_intrinsic_charge_e": -0.27}, {"ligand": "NH2", "count": 1, "distances_Å": {"Mo–N": 1.903}, "bond_order": 1.11, "relaxed_force_constant_N_per_m": 399, "ligand's_intrinsic_charge_e": -0.19}], "angles_degrees": {"Cl–Mo–N": [85, 103, 149], "N–Mo–N": [86, 108, 144]}, "centre's_charge_e": {"intrinsic": 1.51, "Bader": 2.32}, "centre's_intrinsic_spin_population": 1.03, "dipole_moment_D": 3.89, "highest_filled_level_eV": -6.49, "orbital_gap_eV": 4.2, "zero_point_energy_kJ_per_mol": 273.9, "entropy_at_298_K_J_per_mol_K": 412, "strongest_harmonic_infrared_bands_[cm⁻¹,km/mol]": [[459, 127], [575, 150], [731, 149], [746, 114], [3585, 103]], "atoms_Å": "Mo 0.000 0.000 0.000; Cl -1.824 -0.544 -1.419; N 1.044 0.012 -1.642; H 0.602 -0.240 -2.516; H 1.833 0.620 -1.812; N 1.274 1.322 0.643; H 1.089 1.983 1.383; H 2.146 1.547 0.187; N -1.323 0.998 1.020; H -1.130 1.857 1.518; H -2.294 0.967 0.742; N 0.342 -1.635 0.911; H 1.025 -2.309 0.601; H -0.050 -1.858 1.812"}}, {"species": "Mo(NH2)4", "name": "tetraamidomolybdenum", "formula": "H8MoN4", "spin": "singlet", "spins_tried": ["singlet", "triplet"], "electronic_energies_of_other_low_spins_over_this_one_kJ_per_mol": {"triplet": {"ωB97M-V": 32.0, "PBE0-D3(BJ)": 24.2, "r²SCAN-D4": 12.7, "ωB97M(2)": 40.6}}, "starts_relaxed": {"by the learned potential": 66, "by DFT, until clearly higher": 4}, "in_PBE0-D3(BJ)": {"bonds_to_the_centre": [{"ligand": "NH2", "count": 4, "distances_Å": {"Mo–N": 1.925}, "bond_order": 1.08, "relaxed_force_constant_N_per_m": 348, "ligand's_intrinsic_charge_e": -0.31}], "angles_degrees": {"N–Mo–N": [108, 112]}, "centre's_charge_e": {"intrinsic": 1.24, "Bader": 1.99}, "dipole_moment_D": 0.0, "highest_filled_level_eV": -4.16, "orbital_gap_eV": 3.75, "zero_point_energy_kJ_per_mol": 269.9, "entropy_at_298_K_J_per_mol_K": 362, "strongest_harmonic_infrared_bands_[cm⁻¹,km/mol]": [[514, 316], [597, 185], [646, 79], [708, 106], [745, 313]], "atoms_Å": "Mo 0.000 0.000 0.000; N -0.696 -1.587 -0.837; H -1.145 -2.345 -0.336; H -0.940 -1.646 -1.819; N -1.379 1.282 0.401; H -1.788 1.907 -0.285; H -1.994 1.220 1.204; N 0.835 -0.514 1.657; H 1.036 0.129 2.413; H 1.391 -1.353 1.775; N 1.241 0.820 -1.222; H 1.895 0.302 -1.797; H 1.545 1.785 -1.158"}}, {"species": "Cl", "name": "chlorine atom", "formula": "Cl", "smiles": "[Cl]", "spin": "doublet", "⟨S²⟩_in_ωB97M-V": 0.752}], "run_times": ["search over shapes, conformers and spins, with the learned potential OrbMol-v2, 2 runs (13 to 14 atoms): 70 to 118 s each on 4 vCPUs (AMD EPYC).", "PBE0-D3(BJ) relaxations and vibrations, in the DFT code (14 atoms): 369 s on 8 vCPUs (AMD EPYC).", "single points in four functionals, with PBE0's charges and bond orders, in the DFT code (14 atoms): 108 s on 8 vCPUs (AMD EPYC).", "PBE0-D3(BJ) relaxations and vibrations, in the DFT code, 2 runs (1 to 13 atoms): 5 to 912 s each on 4 vCPUs (AMD EPYC, Intel Xeon).", "single points in four functionals, with PBE0's charges and bond orders, in the DFT code, 3 runs (1 to 13 atoms): 7 to 339 s each on 4 vCPUs (AMD EPYC, Intel Xeon).", "PBE0 single points without and with spin–orbit coupling, in the DFT code, 3 runs (2 to 14 atoms): 3 to 104 s each on 4 vCPUs (AMD EPYC).", "CCSD(T) in a triple-zeta basis, and MP2 in a quadruple-zeta one, in the DFT code, 2 runs (13 to 14 atoms): 63 to 1,125 s each on 16 vCPUs (AMD EPYC).", "CCSD(T) in a triple-zeta basis, and MP2 in a quadruple-zeta one, in the DFT code (1 atoms): 4 s on 4 vCPUs (AMD EPYC).", "PBE0-D3(BJ) single points of the two unrelaxed fragments, in the DFT code (13 atoms): 36 s on 4 vCPUs (AMD EPYC)."]}